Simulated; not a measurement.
{"material": "amorphous La₀.₇Al₀.₃O₁.₅ on SiGe₃", "family": "amorphous insulators on silicon, germanium and other cubic channels", "design": {"channel": "SiGe3", "host": "La", "guest": "Al", "share": 0.3, "nitrogen": 0}, "what": "one periodic stack of amorphous La₀.₇Al₀.₃O₁.₅ and SiGe₃(001), with two interfaces", "formula": "Al14La32Ge64O85Si24", "method": "A stack is periodic, with two abrupt interfaces on SiGe₃(001), and has no native oxide, interlayer, hydrogen or fixed charge. The insulator has just enough extra anions to take the electrons of the faces' cut bonds. The channel is an unstrained, ordered cell of eight atoms, and not a random alloy. The insulator was melted and quenched between the faces by the learned potential PET-MAD, with every mass set to 25 u, under restraints that keep the channel whole, its back bonds free of anions, the anions apart and the film unpolarised. Then r²SCAN relaxed it for up to about eight steps at one k-point, with the channel's inner planes held, and lined up the two sides by the potentials at their atoms. The insulator's edges are medians over 6 cells of the glass alone, which PET-MAD quenched and r²SCAN relaxed. They are from PBE0 with 1/ε∞ of exact exchange, in one snapshot of PET-MAD's zero-point and 300 K vibrations. The channel's edges are HSE06's at r²SCAN's lattice, with the valence edge raised as spin–orbit coupling raises r²SCAN's. The code is our DFT code, but for the channel's lattice and spin–orbit shift and the glass's ε∞, which are VASP's.", "check_against_measurements": {"summary": "This method failed its check, against internal photoemission from one group on 12 channels and photoemission from seven groups on silicon. Between channels, a change in the insulator's conduction edge over the channel's valence edge was 0.68 eV off (root mean square), where 0.5 was allowed and predicting no change gives 0.70. A change of insulator was 0.69 eV off for electrons, against 0.64, and 0.87 for holes, against 0.92. Without silica, both were about twice as far off as predicting no change. Against internal photoemission, the conduction edges of insulators other than silica lay 0.5 eV too low on silicon, on average, and 0.5 eV too high on germanium. Barriers for holes were 0.7 eV too high on average, and Al₂O₃'s and HfO₂'s on silicon 0.9 to 2.3 eV too high. Nine of the alloy channels weren't compared, SiGe among them. The channel's gap, which the barrier for electrons subtracts, is unchecked, as are the density, the permittivity and the bonds.", "properties": {}}, "caveats": ["The potential feels no long-range field, and it sets where the ions near the interface end up, and so the interface's dipole. Melting eight pairs again in r²SCAN moved their mean barriers by up to 0.7 eV, and the standard errors leave that out.", "A stack has a gap if r²SCAN gives it over 0.3 eV at its one k-point. The others are averaged in, and the mean is unsound if they are the majority.", "By our own rule, a cell is partly crystallised if its cations' strongest Bragg peak is over half a perfect crystal's. Glassy ones have 0.15 to 0.4 of it, and some lie between.", "The hybrid's gaps of these glasses can miss those of real films by about 2 eV either way. Silica's is 9.9 eV against a measured 8.9 (Afanas'ev and Stesmans, 2000)."], "this_stack": {"electron_barrier_ev": 2.643, "hole_barrier_ev": 2.045, "r2scan_gap_at_one_k_point_ev": 0.306}, "mean_of_all_stacks": {"electron_barrier_ev": 2.613, "hole_barrier_ev": 2.075, "percent_with_a_gap": 80.0}, "partly_crystallised": false, "strongest_bragg_peak_of_the_cations": 0.301, "mean_atom_of_the_channel_faces": {"bonds_to_insulator_anions": 2.0, "bonds_to_insulator_cations": 0.062, "bonds_along_the_face": 0.0, "share_with_under_four_bonds": 0.062}, "largest_force_left_ev_angstrom": 0.137, "quench_ps": 13.8, "structure_from_learned_potential": {"lattice_angstrom": [[11.229, 0.0, 0.0], [0.0, 11.229, 0.0], [0.0, 0.0, 32.155]], "sites_fractional": [["Ge", 0.0131, 0.0023, 0.429], ["Ge", 0.2214, 0.2308, 0.4396], ["Ge", 0.0207, 0.5281, 0.4443], ["Ge", 0.2328, 0.7533, 0.4375], ["Ge", 0.4649, 0.9478, 0.4416], ["Ge", 0.7883, 0.294, 0.4496], ["Ge", 0.5207, 0.4928, 0.4313], ["Ge", 0.7183, 0.7345, 0.4314], ["Ge", 0.3813, 0.1197, 0.3986], ["Ge", 0.3686, 0.6192, 0.396], ["Ge", 0.8643, 0.1318, 0.3954], ["Ge", 0.8726, 0.6192, 0.3945], ["Si", 0.1219, 0.3812, 0.3967], ["Si", 0.1343, 0.8765, 0.3869], ["Si", 0.6491, 0.3701, 0.3902], ["Si", 0.6185, 0.8866, 0.3917], ["Si", 0.2566, 0.0067, 0.3493], ["Si", 0.2455, 0.4975, 0.3513], ["Si", 0.7502, 0.0016, 0.3499], ["Si", 0.7535, 0.5013, 0.348], ["Ge", 0.9984, 0.2526, 0.3518], ["Ge", 0.999, 0.7488, 0.35], ["Ge", 0.5046, 0.2507, 0.352], ["Ge", 0.4979, 0.75, 0.3511], ["Ge", 0.1264, 0.1236, 0.3056], ["Ge", 0.3736, 0.3764, 0.3056], ["Ge", 0.1264, 0.6236, 0.3056], ["Ge", 0.3736, 0.8764, 0.3056], ["Ge", 0.6264, 0.1236, 0.3056], ["Ge", 0.8736, 0.3764, 0.3056], ["Ge", 0.6264, 0.6236, 0.3056], ["Ge", 0.8736, 0.8764, 0.3056], ["Ge", 0.0014, 0.9986, 0.2609], ["Ge", 0.2486, 0.2514, 0.2609], ["Ge", 0.0014, 0.4986, 0.2609], ["Ge", 0.2486, 0.7514, 0.2609], ["Ge", 0.5014, 0.9986, 0.2609], ["Ge", 0.7486, 0.2514, 0.2609], ["Ge", 0.5014, 0.4986, 0.2609], ["Ge", 0.7486, 0.7514, 0.2609], ["Ge", 0.3736, 0.1236, 0.2173], ["Ge", 0.3736, 0.6236, 0.2173], ["Ge", 0.8736, 0.1236, 0.2173], ["Ge", 0.8736, 0.6236, 0.2173], ["Si", 0.1264, 0.3764, 0.2173], ["Si", 0.1264, 0.8764, 0.2173], ["Si", 0.6264, 0.3764, 0.2173], ["Si", 0.6264, 0.8764, 0.2173], ["Si", 0.2486, 0.9986, 0.1746], ["Si", 0.2486, 0.4986, 0.1746], ["Si", 0.7486, 0.9986, 0.1746], ["Si", 0.7486, 0.4986, 0.1746], ["Ge", 0.0014, 0.2514, 0.1746], ["Ge", 0.0014, 0.7514, 0.1746], ["Ge", 0.5014, 0.2514, 0.1746], ["Ge", 0.5014, 0.7514, 0.1746], ["Ge", 0.1264, 0.1236, 0.131], ["Ge", 0.3736, 0.3764, 0.131], ["Ge", 0.1264, 0.6236, 0.131], ["Ge", 0.3736, 0.8764, 0.131], ["Ge", 0.6264, 0.1236, 0.131], ["Ge", 0.8736, 0.3764, 0.131], ["Ge", 0.6264, 0.6236, 0.131], ["Ge", 0.8736, 0.8764, 0.131], ["Ge", 0.0001, 0.0026, 0.0865], ["Ge", 0.2423, 0.2563, 0.085], ["Ge", 0.004, 0.4984, 0.0813], ["Ge", 0.2509, 0.7469, 0.0861], ["Ge", 0.506, 0.0002, 0.0868], ["Ge", 0.7502, 0.2459, 0.0858], ["Ge", 0.5042, 0.4992, 0.0868], ["Ge", 0.7565, 0.7423, 0.085], ["Ge", 0.3702, 0.1249, 0.0462], ["Ge", 0.3753, 0.6164, 0.0421], ["Ge", 0.8683, 0.114, 0.04], ["Ge", 0.873, 0.6169, 0.0341], ["Si", 0.133, 0.38, 0.0339], ["Si", 0.1314, 0.8821, 0.046], ["Si", 0.6301, 0.3771, 0.0444], ["Si", 0.6386, 0.8767, 0.0454], ["Si", 0.2748, 0.9789, 0.0046], ["Si", 0.2858, 0.4879, 0.9912], ["Si", 0.7742, 0.9621, 0.9966], ["Si", 0.7593, 0.4606, 0.994], ["Ge", 0.9827, 0.2515, 0.996], ["Ge", 0.0026, 0.7763, 0.9999], ["Ge", 0.4798, 0.2719, 0.0057], ["Ge", 0.4954, 0.7662, 0.0065], ["O", 0.1754, 0.0046, 0.5457], ["O", 0.4096, 0.5927, 0.5496], ["Al", 0.7541, 0.6889, 0.7288], ["La", 0.7122, 0.8586, 0.8117], ["O", 0.5254, 0.005, 0.4904], ["O", 0.7576, 0.7598, 0.483], ["Al", 0.2291, 0.8545, 0.5374], ["O", 0.3632, 0.7026, 0.731], ["O", 0.8658, 0.5253, 0.6297], ["O", 0.5898, 0.7413, 0.58], ["O", 0.9948, 0.1911, 0.9444], ["O", 0.9364, 0.1047, 0.5958], ["Al", 0.2995, 0.1292, 0.6476], ["La", 0.4928, 0.0047, 0.9376], ["O", 0.6458, 0.4112, 0.555], ["O", 0.1373, 0.6516, 0.8801], ["O", 0.5678, 0.4389, 0.6495], ["O", 0.401, 0.1021, 0.6048], ["La", 0.5212, 0.291, 0.6052], ["O", 0.4821, 0.4958, 0.8763], ["La", 0.6206, 0.6449, 0.9018], ["La", 0.9284, 0.711, 0.8915], ["O", 0.4699, 0.3997, 0.7371], ["O", 0.1177, 0.4423, 0.8084], ["La", 0.8868, 0.3593, 0.9011], ["O", 0.2167, 0.5053, 0.7154], ["La", 0.5372, 0.5097, 0.7961], ["O", 0.5538, 0.2026, 0.5358], ["O", 0.7097, 0.62, 0.7759], ["O", 0.9417, 0.2843, 0.6671], ["La", 0.7377, 0.0184, 0.6963], ["O", 0.1347, 0.9317, 0.7651], ["Al", 0.6072, 0.3368, 0.5068], ["La", 0.9493, 0.7552, 0.5164], ["O", 0.1179, 0.1102, 0.4507], ["O", 0.6966, 0.9981, 0.6225], ["O", 0.5624, 0.2966, 0.8244], ["O", 0.5441, 0.9359, 0.6961], ["O", 0.6659, 0.2103, 0.4713], ["La", 0.4056, 0.5564, 0.6716], ["O", 0.3801, 0.3815, 0.9785], ["O", 0.251, 0.0371, 0.96], ["La", 0.7353, 0.204, 0.7934], ["O", 0.6824, 0.6456, 0.6836], ["O", 0.9422, 0.745, 0.8234], ["O", 0.4955, 0.4276, 0.4813], ["O", 0.8573, 0.3728, 0.7461], ["Al", 0.2561, 0.6116, 0.7544], ["La", 0.0709, 0.536, 0.6552], ["O", 0.3986, 0.1634, 0.7527], ["O", 0.2608, 0.5701, 0.95], ["O", 0.087, 0.7583, 0.9527], ["O", 0.3975, 0.1641, 0.8919], ["O", 0.1166, 0.7692, 0.5604], ["O", 0.9931, 0.5216, 0.4984], ["O", 0.9329, 0.9395, 0.671], ["O", 0.3317, 0.5367, 0.797], ["O", 0.5494, 0.756, 0.9557], ["Al", 0.4296, 0.7155, 0.581], ["O", 0.5385, 0.721, 0.84], ["O", 0.3508, 0.8938, 0.8143], ["O", 0.3802, 0.88, 0.9944], ["O", 0.2543, 0.8219, 0.4852], ["La", 0.7488, 0.4381, 0.6816], ["O", 0.6408, 0.2187, 0.7115], ["O", 0.3651, 0.8511, 0.5642], ["O", 0.1202, 0.3508, 0.8878], ["O", 0.5435, 0.2007, 0.963], ["La", 0.9403, 0.5502, 0.7865], ["La", 0.2483, 0.4631, 0.5524], ["La", 0.5538, 0.3104, 0.8987], ["O", 0.6132, 0.0358, 0.7907], ["O", 0.7691, 0.0568, 0.5356], ["La", 0.0061, 0.8152, 0.7201], ["O", 0.8859, 0.8765, 0.9796], ["La", 0.8679, 0.4282, 0.5488], ["O", 0.0818, 0.2388, 0.7441], ["O", 0.1937, 0.2019, 0.8246], ["O", 0.7854, 0.8396, 0.7404], ["O", 0.4117, 0.725, 0.635], ["O", 0.3871, 0.241, 0.6732], ["O", 0.9117, 0.2674, 0.4841], ["O", 0.2379, 0.2674, 0.4927], ["O", 0.2441, 0.5075, 0.6217], ["O", 0.9711, 0.9452, 0.4783], ["O", 0.9022, 0.6257, 0.7215], ["La", 0.0255, 0.0817, 0.7925], ["O", 0.327, 0.7805, 0.8952], ["Al", 0.9422, 0.2576, 0.7214], ["La", 0.7712, 0.7126, 0.6169], ["O", 0.7665, 0.8279, 0.8851], ["Al", 0.4312, 0.8267, 0.8553], ["Al", 0.0165, 0.2233, 0.622], ["O", 0.0316, 0.3317, 0.5819], ["La", 0.1525, 0.818, 0.8256], ["O", 0.1507, 0.1526, 0.6348], ["Al", 0.2146, 0.7067, 0.9248], ["La", 0.4379, 0.102, 0.8202], ["La", 0.0782, 0.9179, 0.6191], ["Al", 0.6423, 0.0956, 0.5084], ["O", 0.5976, 0.6299, 0.446], ["O", 0.0645, 0.9925, 0.8689], ["O", 0.8211, 0.5441, 0.8765], ["O", 0.9402, 0.2659, 0.8353], ["La", 0.2558, 0.3299, 0.7537], ["O", 0.7439, 0.2209, 0.8902], ["O", 0.1256, 0.678, 0.7723], ["La", 0.3703, 0.912, 0.7307], ["O", 0.7371, 0.4195, 0.4829], ["O", 0.0813, 0.7355, 0.6598], ["La", 0.8508, 0.0334, 0.8956], ["La", 0.2664, 0.4971, 0.8646], ["Al", 0.0872, 0.314, 0.8351], ["La", 0.1816, 0.14, 0.9019], ["O", 0.8725, 0.1271, 0.7421], ["O", 0.834, 0.0294, 0.8264], ["La", 0.6184, 0.6127, 0.5219], ["O", 0.813, 0.6277, 0.553], ["O", 0.5189, 0.9467, 0.8731], ["La", 0.0052, 0.1203, 0.5205], ["O", 0.2977, 0.982, 0.6689], ["O", 0.6889, 0.4831, 0.9511], ["O", 0.8713, 0.3703, 0.9816], ["O", 0.3541, 0.3126, 0.5686], ["O", 0.887, 0.868, 0.5807], ["Al", 0.4887, 0.2501, 0.7164], ["La", 0.4912, 0.9246, 0.6271], ["La", 0.3502, 0.1254, 0.5337], ["O", 0.7081, 0.0093, 0.9557], ["O", 0.1043, 0.6643, 0.4513], ["Al", 0.8116, 0.0075, 0.5856]]}, "structure_after_r2scan": {"lattice_angstrom": [[11.229, 0.0, 0.0], [0.0, 11.229, 0.0], [0.0, 0.0, 32.155]], "sites_fractional": [["Ge", 0.0118, 0.0013, 0.4314], ["Ge", 0.2174, 0.2281, 0.44], ["Ge", 0.0159, 0.5221, 0.4451], ["Ge", 0.2213, 0.7508, 0.4371], ["Ge", 0.4542, 0.9351, 0.4429], ["Ge", 0.7731, 0.2897, 0.4497], ["Ge", 0.5163, 0.4873, 0.4304], ["Ge", 0.711, 0.732, 0.4315], ["Ge", 0.3767, 0.113, 0.4008], ["Ge", 0.3643, 0.6187, 0.3951], ["Ge", 0.8688, 0.1211, 0.3902], ["Ge", 0.8683, 0.6174, 0.3963], ["Si", 0.1212, 0.3788, 0.3976], ["Si", 0.1264, 0.8755, 0.3854], ["Si", 0.6438, 0.3637, 0.3881], ["Si", 0.6142, 0.8854, 0.3928], ["Si", 0.2539, 0.0057, 0.3498], ["Si", 0.2433, 0.4955, 0.351], ["Si", 0.7433, 0.9951, 0.3491], ["Si", 0.7527, 0.4992, 0.3486], ["Ge", 0.999, 0.2541, 0.3513], ["Ge", 0.9939, 0.7449, 0.3498], ["Ge", 0.4973, 0.2422, 0.3523], ["Ge", 0.4971, 0.7491, 0.3511], ["Ge", 0.1264, 0.1236, 0.3056], ["Ge", 0.3736, 0.3764, 0.3056], ["Ge", 0.1264, 0.6236, 0.3056], ["Ge", 0.3736, 0.8764, 0.3056], ["Ge", 0.6264, 0.1236, 0.3056], ["Ge", 0.8736, 0.3764, 0.3056], ["Ge", 0.6264, 0.6236, 0.3056], ["Ge", 0.8736, 0.8764, 0.3056], ["Ge", 0.0014, 0.9986, 0.2609], ["Ge", 0.2486, 0.2514, 0.2609], ["Ge", 0.0014, 0.4986, 0.2609], ["Ge", 0.2486, 0.7514, 0.2609], ["Ge", 0.5014, 0.9986, 0.2609], ["Ge", 0.7486, 0.2514, 0.2609], ["Ge", 0.5014, 0.4986, 0.2609], ["Ge", 0.7486, 0.7514, 0.2609], ["Ge", 0.3736, 0.1236, 0.2173], ["Ge", 0.3736, 0.6236, 0.2173], ["Ge", 0.8736, 0.1236, 0.2173], ["Ge", 0.8736, 0.6236, 0.2173], ["Si", 0.1264, 0.3764, 0.2173], ["Si", 0.1264, 0.8764, 0.2173], ["Si", 0.6264, 0.3764, 0.2173], ["Si", 0.6264, 0.8764, 0.2173], ["Si", 0.2486, 0.9986, 0.1746], ["Si", 0.2486, 0.4986, 0.1746], ["Si", 0.7486, 0.9986, 0.1746], ["Si", 0.7486, 0.4986, 0.1746], ["Ge", 0.0014, 0.2514, 0.1746], ["Ge", 0.0014, 0.7514, 0.1746], ["Ge", 0.5014, 0.2514, 0.1746], ["Ge", 0.5014, 0.7514, 0.1746], ["Ge", 0.1264, 0.1236, 0.131], ["Ge", 0.3736, 0.3764, 0.131], ["Ge", 0.1264, 0.6236, 0.131], ["Ge", 0.3736, 0.8764, 0.131], ["Ge", 0.6264, 0.1236, 0.131], ["Ge", 0.8736, 0.3764, 0.131], ["Ge", 0.6264, 0.6236, 0.131], ["Ge", 0.8736, 0.8764, 0.131], ["Ge", 0.9977, 0.0037, 0.0868], ["Ge", 0.2424, 0.2569, 0.086], ["Ge", 0.0043, 0.4982, 0.0824], ["Ge", 0.248, 0.749, 0.0864], ["Ge", 0.5048, 0.0012, 0.0874], ["Ge", 0.7474, 0.25, 0.0851], ["Ge", 0.5041, 0.4998, 0.0863], ["Ge", 0.7559, 0.7432, 0.0859], ["Ge", 0.3712, 0.1284, 0.0467], ["Ge", 0.3701, 0.6163, 0.0425], ["Ge", 0.8641, 0.1151, 0.0403], ["Ge", 0.8763, 0.6203, 0.0359], ["Si", 0.1305, 0.3773, 0.0349], ["Si", 0.1282, 0.8841, 0.0455], ["Si", 0.6318, 0.3833, 0.0413], ["Si", 0.6358, 0.8757, 0.0463], ["Si", 0.2727, 0.9834, 0.0057], ["Si", 0.2807, 0.4841, 0.9925], ["Si", 0.7687, 0.9627, 0.9975], ["Si", 0.7713, 0.4729, 0.9927], ["Ge", 0.9808, 0.2507, 0.997], ["Ge", 0.9985, 0.7781, 0.9998], ["Ge", 0.4812, 0.2722, 0.005], ["Ge", 0.4888, 0.7684, 0.0085], ["O", 0.1578, 0.0066, 0.5435], ["O", 0.3854, 0.5943, 0.5443], ["Al", 0.7377, 0.6737, 0.7283], ["La", 0.6998, 0.8389, 0.8114], ["O", 0.5111, 0.9985, 0.4908], ["O", 0.7402, 0.7608, 0.4833], ["Al", 0.212, 0.8573, 0.5355], ["O", 0.338, 0.6875, 0.7287], ["O", 0.8418, 0.5093, 0.6272], ["O", 0.5675, 0.7323, 0.579], ["O", 0.9978, 0.1865, 0.9467], ["O", 0.9134, 0.0854, 0.5982], ["Al", 0.2746, 0.1211, 0.6482], ["La", 0.4869, 0.0001, 0.9373], ["O", 0.634, 0.4048, 0.5542], ["O", 0.1145, 0.6332, 0.8805], ["O", 0.5407, 0.4412, 0.6444], ["O", 0.3808, 0.096, 0.6067], ["La", 0.5128, 0.2753, 0.6078], ["O", 0.4684, 0.4834, 0.8766], ["La", 0.5869, 0.6476, 0.9026], ["La", 0.9029, 0.6692, 0.8914], ["O", 0.4745, 0.3871, 0.7334], ["O", 0.1058, 0.4247, 0.8054], ["La", 0.8856, 0.3347, 0.8996], ["O", 0.1967, 0.4891, 0.7145], ["La", 0.526, 0.4923, 0.7938], ["O", 0.543, 0.1955, 0.5359], ["O", 0.6918, 0.6065, 0.7751], ["O", 0.918, 0.2729, 0.6669], ["La", 0.7159, 0.0034, 0.6957], ["O", 0.1168, 0.9139, 0.7636], ["Al", 0.5947, 0.3284, 0.5072], ["La", 0.9317, 0.7502, 0.5169], ["O", 0.1146, 0.1079, 0.4518], ["O", 0.6753, 0.9726, 0.6211], ["O", 0.5513, 0.282, 0.8231], ["O", 0.5228, 0.9193, 0.6968], ["O", 0.653, 0.2018, 0.4705], ["La", 0.3761, 0.5478, 0.6679], ["O", 0.3792, 0.3823, 0.9797], ["O", 0.2522, 0.0347, 0.9598], ["La", 0.7323, 0.1862, 0.8025], ["O", 0.664, 0.6362, 0.683], ["O", 0.9219, 0.7298, 0.8258], ["O", 0.4883, 0.4207, 0.4795], ["O", 0.829, 0.3566, 0.7467], ["Al", 0.2361, 0.5942, 0.7539], ["La", 0.0422, 0.5214, 0.6579], ["O", 0.395, 0.1531, 0.7498], ["O", 0.2465, 0.5618, 0.9513], ["O", 0.0704, 0.7494, 0.9512], ["O", 0.3907, 0.1559, 0.8899], ["O", 0.101, 0.7707, 0.558], ["O", 0.9884, 0.5088, 0.4988], ["O", 0.9031, 0.9183, 0.67], ["O", 0.3193, 0.519, 0.7941], ["O", 0.5322, 0.7624, 0.9563], ["Al", 0.4063, 0.7133, 0.5775], ["O", 0.5207, 0.7111, 0.8379], ["O", 0.331, 0.8823, 0.8128], ["O", 0.3777, 0.8842, 0.9975], ["O", 0.2413, 0.8291, 0.4828], ["La", 0.7161, 0.4255, 0.6814], ["O", 0.6095, 0.2096, 0.6863], ["O", 0.3486, 0.8532, 0.5616], ["O", 0.1181, 0.3342, 0.885], ["O", 0.539, 0.1997, 0.9616], ["La", 0.9213, 0.5285, 0.7876], ["La", 0.2324, 0.4542, 0.5508], ["La", 0.5437, 0.2982, 0.8953], ["O", 0.6058, 0.0239, 0.7922], ["O", 0.7563, 0.0499, 0.5355], ["La", 0.984, 0.7992, 0.72], ["O", 0.8814, 0.8789, 0.9811], ["La", 0.85, 0.4268, 0.552], ["O", 0.0591, 0.2269, 0.7421], ["O", 0.1901, 0.1859, 0.8201], ["O", 0.7684, 0.8238, 0.7405], ["O", 0.3808, 0.7169, 0.631], ["O", 0.3483, 0.2411, 0.6747], ["O", 0.9036, 0.2506, 0.476], ["O", 0.2344, 0.2703, 0.4923], ["O", 0.2075, 0.499, 0.6193], ["O", 0.96, 0.9415, 0.4779], ["O", 0.8835, 0.608, 0.7204], ["La", 0.014, 0.0678, 0.7901], ["O", 0.3093, 0.7543, 0.8917], ["Al", 0.916, 0.2451, 0.7214], ["La", 0.75, 0.7052, 0.6176], ["O", 0.7479, 0.7998, 0.8869], ["Al", 0.4108, 0.8146, 0.8531], ["Al", 0.9907, 0.2064, 0.6227], ["O", 0.0014, 0.2995, 0.5776], ["La", 0.129, 0.8018, 0.826], ["O", 0.1258, 0.1383, 0.6345], ["Al", 0.1949, 0.691, 0.9236], ["La", 0.4257, 0.0895, 0.8177], ["La", 0.0568, 0.9047, 0.6199], ["Al", 0.6288, 0.0878, 0.5084], ["O", 0.594, 0.6227, 0.4438], ["O", 0.0569, 0.9822, 0.8695], ["O", 0.8364, 0.4981, 0.861], ["O", 0.9405, 0.239, 0.8352], ["La", 0.2401, 0.3096, 0.749], ["O", 0.7377, 0.2009, 0.8854], ["O", 0.1073, 0.6609, 0.7731], ["La", 0.3452, 0.8942, 0.7306], ["O", 0.7281, 0.4106, 0.4828], ["O", 0.0553, 0.7221, 0.659], ["La", 0.8491, 0.0047, 0.8954], ["La", 0.2536, 0.4882, 0.8616], ["Al", 0.084, 0.2965, 0.8326], ["La", 0.1759, 0.1282, 0.9005], ["O", 0.8485, 0.1141, 0.7422], ["O", 0.8285, 0.0036, 0.8275], ["La", 0.6005, 0.6075, 0.5219], ["O", 0.7939, 0.6227, 0.5519], ["O", 0.4976, 0.9302, 0.8739], ["La", 0.9869, 0.1202, 0.5243], ["O", 0.2753, 0.9737, 0.6692], ["O", 0.7226, 0.5171, 0.9479], ["O", 0.8731, 0.3707, 0.9811], ["O", 0.3455, 0.3073, 0.5692], ["O", 0.8696, 0.855, 0.579], ["Al", 0.4724, 0.2398, 0.7107], ["La", 0.4679, 0.914, 0.6281], ["La", 0.3367, 0.1216, 0.5353], ["O", 0.7024, 0.0043, 0.9559], ["O", 0.0977, 0.6592, 0.4519], ["Al", 0.7912, 0.9912, 0.5853]]}, "definitions": "The barrier for holes is the channel's valence edge less the insulator's, and that for electrons is the insulator's conduction edge less the channel's. By our own rule, the glass's valence edge passes over one filled level for every 20 anions, which in oxides usually puts it 0.2 to 0.7 eV under the highest, and with nitrogen can put it further. Its conduction edge passes over up to as many empty levels that are spread over fewer than ten atoms.", "run_times": ["r²SCAN and HSE06 on the channel's crystal in our DFT code (8 atoms): 227 s on 16 vCPUs (AMD EPYC).", "melt, quench and vibrations of the glass with PET-MAD, 6 runs (100 atoms): 1,392 to 1,941 s each on 4 vCPUs (AMD EPYC).", "r²SCAN relaxation of the glass in our DFT code, 6 runs (100 atoms): 110 to 1,092 s each on 16 vCPUs (AMD EPYC, Intel Xeon).", "levels of the glass in our DFT code, once with HSE06 and twice with dielectric-dependent PBE0, 6 runs (100 atoms): 223 to 820 s each on 16 vCPUs (AMD EPYC, Intel Xeon).", "melt and quench of the insulator on the channel with PET-MAD, 10 runs (219 atoms): 623 to 1,328 s each on 16 vCPUs (AMD EPYC, Intel Xeon).", "r²SCAN relaxation of the stack in our DFT code, 10 runs (219 atoms): 292 to 923 s each on 16 vCPUs (AMD EPYC, Intel Xeon)."]}